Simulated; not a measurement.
{"formula": "Zr4InBi2", "space_group": "I-42d", "property": "electric field gradients and quadrupole couplings", "method": {"name": "r²SCAN", "program": "dft", "known_error": "In our tests on 74 crystals, 83 quadrupole couplings of various elements lay typically 10% from the measured ones, and within 25% four times in five, though small ones can be far off."}, "notes": ["The gradients are for atoms at rest. Vzz is the tensor's principal value of largest size. A coupling is the size of eQVzz/h, for the isotope's tabulated quadrupole moment Q (Stone, IAEA, INDC(NDS)-0833, 2021, and for Bi arXiv:2503.19488). The gradients are calculated with harder PAW data than usual, which can change the gradients at elements other than Bi by about a tenth.", "Spin–orbit coupling is left out, which can move the gradients at and beside In and Bi. In our tests it moved some heavy elements' by next to nothing, and Bi's in Bi₂Se₃ by over half."], "caution": "Some of these results are doubtful; see the notes after them.", "values": {"sites": {"Zr": {"Vzz_1e21_V_per_m2": 3.07, "asymmetry": 0.83, "isotope": "91Zr", "quadrupole_coupling_size_MHz": 13.1, "highest_NQR_line_MHz": 3.56}, "In": {"Vzz_1e21_V_per_m2": 0.16, "asymmetry": 0.0, "isotope": "115In", "quadrupole_coupling_size_MHz": 2.9, "highest_NQR_line_MHz": 0.483}, "Bi": {"Vzz_1e21_V_per_m2": 11.6, "asymmetry": 0.5, "Vzz_axis": "at right angles to c", "isotope": "209Bi", "quadrupole_coupling_size_MHz": 119, "highest_NQR_line_MHz": 19.4}}}, "structure": {"cell": {"a": 8.753, "c": 8.805}, "sites": [["Zr", "16e", 0.0762, 0.1756, 0.2956], ["In", "4a", 0, 0, 0], ["Bi", "8d", 0.3765, 0.25, 0.125]], "relaxed_in": "r²SCAN", "starting_structure": "a calculated one from the Alexandria database"}, "ground_state": {"method": "r²SCAN", "program": "dft", "energy_above_hull_meV_per_atom": 80, "magnetic_order": "none"}, "notes_on_the_results": {"notes": ["By Löwdin's projections, Bi's p orbital along the axis of Vzz holds 1.20 electrons, and the two across it 1.23 each on average. These counts move charge from anions to cations, so they compare only between sites with like neighbours, and to about 0.03 electron. In our tests an imbalance of under 0.2 electron followed the gradient poorly.", "At Zr and In, a coarser mesh of k-points may change the gradient by up to a quarter, or by 0.04 × 10²¹ V/m² where it is small.", "Where the asymmetry is near 1, Vzz's sign and axis say little."]}, "run_times": {"this_property": ["r²SCAN single point with electric field gradients (14 atoms, 576 k-points, 800 eV cutoff): 96 s on 16 vCPUs (Intel Xeon).", "r²SCAN single point with electric field gradients (14 atoms, 256 k-points, 800 eV cutoff): 4.2 min on 4 vCPUs (Intel Xeon).", "r²SCAN single point (14 atoms, 256 k-points): 87 s on 4 vCPUs (Intel Xeon).", "Together these used 48 vCPU-minutes."]}}